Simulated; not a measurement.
{"formula": "Ba3AgPdO6", "space_group": "R-3c", "property": "magnetic ordering temperature, exchange couplings and magnons", "method": {"name": "r²SCAN linear response, with a classical Monte Carlo", "program": "The DFT code and UppASD 6.0.2"}, "notes": ["These values belong to the calculated collinear order, which may well not be the real one, and another order would have others.", "The spins are turned slightly, with all the electrons free to relax, and the energy is mapped on E = −Σ J e·e over pairs of unit vectors, so a positive J favours parallel spins.", "The Curie–Weiss temperature is much rougher than an ordering temperature, and can have the wrong sign where couplings compete.", "A coupling's neighbours are the number of such pairs that an atom of its first site has, on average.", "The remaining notes are on the crystal's structure and ground state.", "Without a U, r²SCAN can turn an insulating oxide or halide with moments into a metal.", "r²SCAN can give a metal moments that are too large, or that the real one lacks, and can choose the wrong order."], "caution": "Some of these results are doubtful; see the notes after them.", "values": {"curie_temperature_K": 41, "mean_field_temperature_K": 92, "curie_weiss_temperature_K": 92, "model_keeps_the_order": true, "magnon_bandwidth_meV": 113, "mean_spins_with_what_they_induce_μB": {"Ag": 1.0}, "chief_couplings": [{"pair": "Ag–Ag", "distance_Å": 6.01, "neighbours": 2, "J_meV": 11.6}, {"pair": "Ag–Ag", "distance_Å": 6.15, "neighbours": 6, "J_meV": -0.36}, {"pair": "Ag–Ag", "distance_Å": 7.06, "neighbours": 6, "J_meV": 0.32}, {"pair": "Ag–Ag", "distance_Å": 9.9, "neighbours": 6, "J_meV": 0.9}, {"pair": "Ag–Ag", "distance_Å": 12.02, "neighbours": 2, "J_meV": -1.5}, {"pair": "Ag–Ag", "distance_Å": 15.18, "neighbours": 6, "J_meV": -0.31}]}, "structure": {"cell": {"a": 10.071, "c": 12.023}, "sites": [["Ag", "6a", 0, 0, 0.25], ["Ba", "18e", 0.3585, 0, 0.25], ["Pd", "6b", 0, 0, 0], ["O", "36f", 0.0156, 0.1673, 0.3984]], "relaxed_in": "r²SCAN", "starting_structure": "a guess, made by putting other elements into another crystal's structure, and relaxing or resizing it with learned potentials"}, "ground_state": {"method": "r²SCAN", "program": "dft", "energy_above_hull_meV_per_atom": 13, "magnetic_order": "ferromagnetic", "kind_of_order_is_decided_in_this_method": false}, "notes_on_the_results": {"notes": ["An oxide or a halide without a gap is often a false metal, whose couplings can be far from the real crystal's.", "In this calculation it is a metal. The moment on O (0.11 μB) counts as induced, and not as a spin. Induced moments are by Hirshfeld's partitioning. Divalent silver is like divalent copper, for which KCuF₃ came out over four times too warm, and it has hardly been tested here.", "All of one atom's couplings add up to: Ag +23.9 meV. The model fades them out between 12 and 24 Å, and each sum is of the faded ones, though the chief couplings are given whole.", "In the model this order is stable against every small turn, so no spiral, canting or other order lies lower.", "Moments this small change their size as they turn, which the model leaves out, so the temperatures may be wrong by a factor of two or more.", "The magnons are from linear spin-wave theory without anisotropy, and the stiffness D of ħω = Dq² is 125 meV Å², the geometric mean of three principal values that run from 62 to 500. That is an exchange stiffness A of 0.28 pJ/m. But the long waves depend too much on distant couplings for that to be given as a value. The higher magnons would be broadened by the electrons' spin flips. The model holds these small moments at a fixed size, so its magnons may be far off.", "The response is on a k-mesh of 256 points, with a smearing of 0.1 eV.", "A metal's distant couplings converge slowly. In our test on 142 metals of up to 16 atoms, by the force theorem, a k-mesh 1.5 times as fine, with the couplings faded out by 36 Å, changed the mean-field temperature by a median 1%. It changed those stiffnesses and magnon speeds that we would give as values by a median 3%, and one in ten by over 14%, and it reversed the order's stability against small turns in 9 of the metals.", "The remaining notes are on the crystal's structure and ground state.", "The magnetic order is undecided, since the lowest states are too close to rank with confidence.", "The Ag ions lie on a symmetry axis and, by a rough count from the net moment, may have their d level partly filled. Uniform strains that split it led to no clearly lower state, but no run started from a Jahn–Teller distortion that alternates from ion to ion. So r²SCAN could have missed a gap that needs such a distortion, or an order of the orbitals or charges.", "The ground state's Fermi level lies about 0.3 eV below a gap of about 1.5 eV, with 2 holes between them for every 22 atoms."]}, "run_times": {"this_property": ["r²SCAN single point (22 atoms, 54 k-points, spin-polarised, light settings): 24 s on 4 vCPUs (AMD EPYC).", "r²SCAN single point with exchange couplings (22 atoms, 256 k-points, spin-polarised): 6.9 min on 16 vCPUs (Intel Xeon).", "UppASD, classical Heisenberg Monte Carlo temperature scan with the model's ground state and spin waves (2 spins and 330 couplings per cell, supercells of some thousands of spins): 3.1 min on 2 vCPUs (AMD EPYC).", "Together these used 2.0 vCPU-hours."]}}